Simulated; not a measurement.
{"fragment": "CHNH2", "formula": "CH3N", "face": "Cu(111)", "about": "Part of a network of reactions for the thermal atomic layer deposition of Cu on itself. The slab was cut from the crystal at rev-vdW-DF2's lattice (a = 3.608 Å), and is 6.2 Å thick, with its lowest 50% of atoms held. In rev-vdW-DF2's tests of this slab with Cl, CO and an adatom, a finer k-mesh than the energies' moved an energy of adsorption by up to 0.02 eV (1.4%), a wider cell (where the site was the same) by 0.03 eV (2.2%), and more held layers by 0.04 eV (3.0%), where the percentages are of those energies' mean size.", "method": "Plane-wave PAW DFT. rev-vdW-DF2 made the structures and vibrations, from starts that learned potentials proposed, and r²SCAN+rVV10, optB88-vdW and RPBE are single points on those structures. optB88-vdW is close kin to rev-vdW-DF2, so their agreement shows little, and RPBE has no dispersion, so it binds large fragments too weakly. A star marks what is adsorbed. Each fragment is alone in its cell on a clean face, where a film that grows is crowded and rough. Energies are electronic, with no zero-point energy unless they say so. The slab is Cu64, with its lowest 32 atoms held, in a cell of 0.90 nm² by 22.5 Å, with a dipole correction. Its k-mesh is 2×2 shifted for structures and 4×4 shifted for energies, which are extrapolated from a Gaussian smearing of 0.2 eV. Each energy had a search for lower electronic states. rev-vdW-DF2's also tested for a magnet, and the other methods have spin only where it found one. Free molecules and solids were relaxed in rev-vdW-DF2 too, in cells and meshes of their own, and each method has one cutoff for them and the slab. Atoms count as bonded within 1.22 times the sum of their covalent radii plus 0.1 Å, and hollows of different stacking aren't told apart. Wavenumbers are with the slab held still, so by the reduced mass the stretch of a bond to one of its atoms is too low, by up to about half where that atom is much the lighter.", "search": "The learned potential PET-MAD relaxed 40 starts, which were made by docking it at random sites. It then tried 16 changes to the lowest. Another learned potential relaxed 96 more starts. DFT relaxed 5 of the proposed structures.", "known_errors": ["Against 9 binding energies of H, O and small molecules on Ru, Rh and Ir, derived from measurements, the mean absolute error was 0.33 eV (29% of the mean size) in rev-vdW-DF2, 0.49 (43%) in r²SCAN+rVV10, 0.33 (29%) in optB88-vdW and 0.29 (25%) in RPBE. In rev-vdW-DF2, all of them were too strong. RPBE's error is mostly that of NH₃ and two alkanes, which it binds too weakly or not at all. In rev-vdW-DF2, 7 differences between them of over 0.2 eV (0.61 on average) were 25% off, and 100% had the right sign. So rev-vdW-DF2 missed our pass mark (0.2 eV and 25%, with differences under 50% off and 85% right in sign). Trends between faces are barely tested. No measured case had a halogen, a precursor or a large ligand, or was on Mo or a compound.", "A random 75 early fragments were searched again, about three times as hard and from another seed. In rev-vdW-DF2 that found a state over 0.1 eV lower (3% of a mean formation energy) in 6 of them, by at most 0.8 eV. The larger ones among them had had about 50 to 65 starts on PET-MAD, where later ones have 112."], "formation_energy_eV": {"reaction": "CH4(g) + NH3(g) → CHNH2* + 2 H2(g)", "rev-vdW-DF2": 2.03, "r²SCAN+rVV10": 2.11, "optB88-vdW": 2.02, "RPBE": 2.74, "range": "0.72 eV, 32% of their mean size (0.09 eV without RPBE)", "signs": "agree"}, "in_rev-vdW-DF2": {"bonded": "C to 2 Cu", "bonds_to_the_slab_Å": {"C1–Cu(s)": [2.02, 2.09]}, "own_bonds_Å": {"C1–H2": 1.1, "C1–N3": 1.34, "N3–H4": 1.02, "N3–H5": 1.02}, "bader_charge_e": -0.04, "bader_charges_e": {"C1": 0.24, "H2": 0.03, "N3": -1.1, "H4": 0.4, "H5": 0.4}, "work_function_eV": {"clean": 5.02, "with_it": 3.87}, "d_band_centre_of_the_bonded_atoms_when_clean_eV": -2.44, "largest_move_of_a_slab_atom_Å": 0.13, "wavenumbers_cm-1": "75 92 133 220 326 379 534 920 1059 1255 1346 1587 2948 3341 3482", "poses_and_their_eV_above_it_on_the_structures_mesh": [["C to 2 Cu", 0.0], ["C to 1 Cu", 0.0], ["C to 2 Cu; N to 1 Cu", 0.3]], "structure_Å": "C1 0.00 0.00 1.75; H2 0.03 -0.99 2.22; N3 -0.12 0.93 2.70; H4 -0.17 1.93 2.46; H5 -0.20 0.70 3.69; Cu(s) -1.30 0.23 0.12; Cu(s) 1.19 0.27 0.13"}, "run_times": ["a search for a fragment's poses with the learned potential PET-MAD (69 atoms): 125 s on 16 vCPUs (AMD EPYC).", "relaxations with a learned potential, and not DFT (69 atoms): 11 s on one shared H100.", "rev-vdW-DF2 relaxation of a slab, 6 runs (64 to 69 atoms): 33 to 311 s each on 16 vCPUs (AMD EPYC, Intel Xeon).", "rev-vdW-DF2 single point on a slab, with a search for lower electronic states, 4 runs (64 to 69 atoms): 61 to 814 s each on 16 vCPUs (AMD EPYC, Intel Xeon).", "r²SCAN+rVV10 single point on a slab, with a search for lower electronic states, 2 runs (64 to 69 atoms): 156 to 612 s each on 16 vCPUs (AMD EPYC, Intel Xeon).", "optB88-vdW single point on a slab, with a search for lower electronic states, 2 runs (64 to 69 atoms): 51 to 76 s each on 16 vCPUs (AMD EPYC, Intel Xeon).", "RPBE single point on a slab, with a search for lower electronic states, 2 runs (64 to 69 atoms): 42 to 66 s each on 16 vCPUs (AMD EPYC, Intel Xeon).", "rev-vdW-DF2 force constants of an adsorbate by finite differences in the DFT code (69 atoms): 860 s on 16 vCPUs (Intel Xeon)."]}